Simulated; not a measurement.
{"series": "Knocking O, kicked with any ligands of its own, off bare Al(111), along the normal, after a modification (added O)", "what_changes": "the coverage, and with it the site", "about": "These values are gathered from the members' own records, and the series may have further members that aren't given here. A pair of members is compared in the methods that have both. The methods disagree on it if two put it in opposite orders, each by more than any stated margin, and it's otherwise too close to tell if one is within that margin. Signs are counted likewise. A percentage is null where the mean size is within the margin. Agreement between methods doesn't show that they're right.", "quantities": [{"quantity": "the least kick that takes it off, in eV", "methods_and_checks": ["Molecular dynamics in r²SCAN in VASP, on few k-points, with each threshold found to within 3%. Where surfaces are compared, each has one site, chosen for its few bonds to the host, and beside a foreign atom if any is. It needn't be the easiest site. A group's atoms all get the same velocity, and the threshold for a recoil of just one of them could be quite different. A sample was searched again in other functionals. Three thresholds in r²SCAN were checked against electron-beam damage. A threshold's largest part is the energy to free an atom, which was checked by 24 elements' cohesive energies, without zero-point or spin–orbit terms. In r²SCAN those are a mean of 0.36 eV (6%) off, and the differences between elements 0.51 eV (25%), of which 94% have the right sign. The three thresholds meet the marks that were set beforehand, but those differences miss theirs, of 20%, so a comparison between elemental solids is rough."], "members": [{"member": "1 in the cell, or 1.2 per nm²: O from atom 60, with 3 bonds to Al", "r²SCAN": 8.26}, {"member": "3 in the cell, or 3.6 per nm²: O from atom 61, with 3 bonds to Al", "r²SCAN": 9.06}, {"member": "4 in the cell, or 4.8 per nm²: O from atom 60, with 3 bonds to Al", "note": "Its own record lists doubts.", "r²SCAN": 9.59}, {"member": "6 in the cell, or 7.3 per nm²: O from atom 61, with 3 bonds to Al", "r²SCAN": 10.4}, {"member": "9 in the cell, or 10.9 per nm²: O from atom 63, with 3 bonds to Al", "r²SCAN": 10.6}, {"member": "12 in the cell, or 14.5 per nm²: O from atom 60, with 3 bonds to Al", "r²SCAN": 10.9}, {"member": "18 in the cell, or 21.8 per nm²: O from atom 77, with 3 bonds to Al", "r²SCAN": 11.8}]}, {"quantity": "the frozen removal energy, in eV", "methods_and_checks": ["In VASP, on few k-points. The energy to take the kicked atoms far away with every atom frozen, theirs and the slab's, as single points on the r²SCAN structure. The slab and the free atoms are each neutral, and each the lowest that a few starting spins led to. The other methods start from r²SCAN's electronic states, and only rVV10 has long-range dispersion. Nothing relaxes, so it's more than a desorption energy. It can't be measured."], "members": [{"member": "1 in the cell, or 1.2 per nm²: O from atom 60, with 3 bonds to Al", "r²SCAN": 7.41, "r²SCAN+rVV10": 7.47, "PBEsol": 7.76, "RPBE": 6.83}, {"member": "3 in the cell, or 3.6 per nm²: O from atom 61, with 3 bonds to Al", "r²SCAN": 7.96, "r²SCAN+rVV10": 8.03, "PBEsol": 8.23, "RPBE": 7.29}, {"member": "4 in the cell, or 4.8 per nm²: O from atom 60, with 3 bonds to Al", "note": "Its own record lists doubts.", "r²SCAN": 7.83, "r²SCAN+rVV10": 7.91, "PBEsol": 8.15, "RPBE": 7.21}, {"member": "6 in the cell, or 7.3 per nm²: O from atom 61, with 3 bonds to Al", "r²SCAN": 8.28, "r²SCAN+rVV10": 8.35, "PBEsol": 8.53, "RPBE": 7.58}, {"member": "9 in the cell, or 10.9 per nm²: O from atom 63, with 3 bonds to Al", "r²SCAN": 8.45, "r²SCAN+rVV10": 8.53, "PBEsol": 8.69, "RPBE": 7.72}, {"member": "12 in the cell, or 14.5 per nm²: O from atom 60, with 3 bonds to Al", "r²SCAN": 8.67, "r²SCAN+rVV10": 8.76, "PBEsol": 8.88, "RPBE": 7.9}, {"member": "18 in the cell, or 21.8 per nm²: O from atom 77, with 3 bonds to Al", "r²SCAN": 9.56, "r²SCAN+rVV10": 9.63, "PBEsol": 9.68, "RPBE": 8.75}], "agreement": {"margin": 0.1, "all methods": {"on_each_member's_sign": {"agree": 7, "disagree": 0}, "on_each_pair's_order": {"agree": 20, "disagree": 0, "too_close_to_tell": 1}}, "r²SCAN+rVV10 against r²SCAN": {"on_each_member's_sign": {"agree": 7, "disagree": 0}, "on_each_pair's_order": {"agree": 21, "disagree": 0}, "mean_difference": 0.0743, "mean_absolute_difference_as_percent_of_the_mean_size": 0.9, "mean_absolute_difference_in_changes_between_members_as_percent_of_their_mean_size": 1.4}, "PBEsol against r²SCAN": {"on_each_member's_sign": {"agree": 7, "disagree": 0}, "on_each_pair's_order": {"agree": 20, "disagree": 0, "too_close_to_tell": 1}, "mean_difference": 0.251, "mean_absolute_difference_as_percent_of_the_mean_size": 3.0, "mean_absolute_difference_in_changes_between_members_as_percent_of_their_mean_size": 10.9}, "RPBE against r²SCAN": {"on_each_member's_sign": {"agree": 7, "disagree": 0}, "on_each_pair's_order": {"agree": 20, "disagree": 0, "too_close_to_tell": 1}, "mean_difference": -0.697, "mean_absolute_difference_as_percent_of_the_mean_size": 8.4, "mean_absolute_difference_in_changes_between_members_as_percent_of_their_mean_size": 12.2}}}]}